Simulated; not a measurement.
{"formula": "Cd3BeSe4", "space_group": "P-43m", "property": "second-order optical susceptibility", "method": {"name": "r²SCAN perturbation theory to third order, for the electrons at low frequency with the ions held, on the structure from r²SCAN+rVV10", "program": "The DFT code, with our own scripts for the figures over directions", "known_error": "In our tests on 17 crystals with gaps over 1.5 eV in r²SCAN, a main entry was typically 15% from the one measured with infrared light and at worst 3 times it, in NaNO₂, and small entries were far rougher."}, "notes": ["The response has local fields but no excitons, and keeps r²SCAN's own gap, which is about 1.7 eV on its k-mesh, though a mesh can miss the band edges.", "d is half of χ⁽²⁾, in Voigt's notation with x, y and z along a, b and c. Symmetry, and Kleinman's at low frequency, gives the entries that aren't listed, and all change sign in the inverted crystal.", "A powder's d is Kurtz and Perry's root mean square over orientations, which ignores phase matching. The largest d is a size, without its sign.", "A direction in square brackets is a lattice vector's.", "The remaining notes are on the crystal's structure and ground state.", "The gap in r²SCAN+rVV10 is typically 20 to 30% too narrow, by our tests."], "values": {"powder_d_pm_per_V": 16.0, "largest_d_with_pump_and_harmonic_polarised_alike_pm_per_V": 21.9, "light_polarised_for_that_d": "along [111]", "d_pm_per_V": {"d14": 19.0}, "refractive_index": 2.512, "miller_ratio_pm_per_V": 0.107}, "structure": {"cell": {"a": 5.855}, "sites": [["Cd", "3c", 0, 0.5, 0.5], ["Be", "1a", 0, 0, 0], ["Se", "4e", 0.2238, 0.2238, 0.2238]], "relaxed_in": "r²SCAN+rVV10", "starting_structure": "a calculated one from the Alexandria database"}, "ground_state": {"method": "r²SCAN+rVV10", "program": "dft", "energy_above_hull_meV_per_atom": 37, "magnetic_order": "none"}, "notes_on_the_results": {"notes": ["Miller's ratio is the powder's d over the cube of the mean linear susceptibility. The run bounds its own numerical error at 0.03 pm/V in an entry of d."]}, "run_times": {"this_property": ["r²SCAN DFPT Raman tensors and χ⁽²⁾ with their ground state (8 atoms, 4×4×4 k-mesh, 7×7×7 k-mesh for the density and further k-points of its own for the field's response): 95 s on 16 vCPUs (AMD EPYC)."]}}